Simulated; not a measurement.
{"formula": "Ca2AlNbO6", "space_group": "I4/m", "property": "orbital make-up of the electronic states", "method": {"name": "r²SCAN, with Löwdin's projections of the states", "program": "our DFT code", "known_error": "In our tests on 61 crystals, our DFT code and VASP agreed within 0.05 eV on a centre and 1 point on a share nine times in ten, but another choice of orbitals often changes a share by 10 to 60% of itself, and typically moves a centre by 0.1 eV, or by 0.3 for an early metal's d and 0.7 for a metal's p."}, "notes": ["Our DFT code projects the states on free atoms' orbitals, made orthogonal by Löwdin's method, and our own script averages over energy, so counts and shares are approximate.", "A shell's centre is the mean energy of the middle 80% of its filled states, over all its element's atoms, and its marks are the means around their 10% and 90% points. Its count includes its share of the bonds, so a formally empty shell has one too.", "What a shell has below the lowest energy that is counted, as in the 2s bands of N, O and F, is left out, so its count can be short.", "Energies are from the valence-band top, and states are counted down to −12 eV. A shell may have gaps between its marks, so its centre is a mean and needn't be a level. Weight in a distant band can pull a mark far out, and the centre too.", "The shares of the highest filled and the lowest empty state are means over any states that are degenerate with them. Those within 0.3 eV can differ, since a flatter band nearby can outweigh that state.", "The rest of the states lies in shells that aren't named, such as most elements' outer s, or in no orbital, as between the atoms. Most metals' empty p shells aren't projected on, so their neighbours' counts and shares take in part of that weight.", "The empty d shell of Ca is projected on for the shares, and not for the counts.", "The d shell of Ca is wide enough to take in part of the neighbours' states, so its weight in the filled states can be too high.", "The remaining notes are on the crystal's structure and ground state.", "In a wide-gap oxide of Ti, V, Nb, Ta, Mo or W, the gap in r²SCAN is typically 0 to 15% below the measured edge of absorption, by our tests."], "structure": {"cell": {"a": 5.359, "c": 7.725}, "sites": [["Ca", "4d", 0, 0.5, 0.25], ["Al", "2a", 0, 0, 0], ["Nb", "2b", 0, 0, 0.5], ["O", "4e", 0, 0, 0.2447], ["O", "8h", 0.1911, 0.2988, 0]], "relaxed_in": "r²SCAN", "starting_structure": "a calculated one, made by putting other elements into a structure from the Materials Project or the Crystallography Open Database and relaxing it with the learned potential PET-OMat"}, "values": {"filled_shells": {"Al 3p": {"electrons_per_atom": 0.7, "centre_eV": -3.95, "lower_mark_eV": -4.9, "upper_mark_eV": -1.9}, "Nb 4d": {"electrons_per_atom": 2.6, "centre_eV": -3.79, "lower_mark_eV": -5.1, "upper_mark_eV": -2.1}, "O 2p": {"electrons_per_atom": 5.1, "centre_eV": -2.21, "lower_mark_eV": -4.6, "upper_mark_eV": -0.5}}, "shares_within_0.3_eV_of_the_valence_band_top_percent": {"O 2p": 96, "Ca 3d": 3, "the rest": 1}, "shares_within_0.3_eV_of_the_conduction_band_bottom_percent": {"Nb 4d": 68, "O 2p": 20, "Ca 3d": 6, "Al 3p": 1, "the rest": 6}, "shares_of_the_highest_filled_state_percent": {"O 2p": 96, "Ca 3d": 3, "the rest": 1}, "shares_of_the_lowest_empty_state_percent": {"Nb 4d": 63, "O 2p": 22, "Ca 3d": 8, "the rest": 7}}, "ground_state": {"method": "r²SCAN", "program": "our DFT code", "energy_above_hull_meV_per_atom": 15, "magnetic_order": "none"}, "notes_on_the_results": {"notes": ["The remaining notes are on the crystal's structure and ground state.", "The crystal lies 15 meV per atom above another structure of this formula, one from Alexandria in space group P2_1/c."]}, "run_times": {"this_property": ["Our DFT code, r²SCAN single point with density of states, 2 runs (10 atoms, 7×7×7 k-mesh, 14×14×14 k-mesh for the density of states): 11 to 14 s each on 16 vCPUs (AMD EPYC).", "Of these, the runs added for the analysis of the shells (methods run: r²SCAN) used 2.9 vCPU-minutes.", "Of these, the runs added for the analysis of the band edges (methods run: r²SCAN) used 3.7 vCPU-minutes.", "A calculation may also rest on runs that weren't added for it."]}}